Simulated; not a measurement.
{"formula": "Sr2CeZrO6", "space_group": "P2_1/c", "property": "relaxed structure and formation energy", "method": {"name": "r²SCAN", "program": "dft", "known_error": "On oxides and halides in our tests, it missed measured formation enthalpies by 0.07 eV per atom and volumes by 1% on average. Its competing phases and elements may have used any of our builds. Put on one zero, their energies agreed within 0.13 meV per atom in nine of ten, but about one magnetic run in fifty ended in another state."}, "notes": ["A learned potential took the relaxation's first steps, and DFT finished it. No distortion of lower symmetry was looked for, except any that an order of spins or orbitals brings, so the crystal may be unstable against one.", "The hull is built from a list of measured and predicted phases of these elements, in the same method. Most of those were relaxed by a learned potential and then loosely by DFT, which in a few left the potential's cell as it was.", "In our tests the cohesive energies of 22 transition metals missed by 0.4 eV per atom on average, and a compound carries its elements' errors in proportion.", "A label such as O1 counts that element's sites, in the structure's order.", "The formation energy is relative to fcc Sr (ferromagnetic in r²SCAN, unlike the real metal; the moments lower that metal by about 8 meV per Sr atom), fcc Ce, ω-Zr (lower in r²SCAN than its usual form) and O₂ molecules.", "The gap in r²SCAN is typically 20 to 30% too narrow, by our tests."], "structure": {"cell": {"a": 5.901, "b": 6.015, "c": 10.251, "beta": 124.98}, "sites": [["Sr", "4e", 0.2606, 0.0423, 0.7496], ["Ce", "2a", 0, 0, 0], ["Zr", "2d", 0.5, 0, 0.5], ["O", "4e", 0.165, 0.0329, 0.2587], ["O", "4e", 0.2636, 0.6993, 0.0488], ["O", "4e", 0.3543, 0.2146, 0.0515]], "relaxed_in": "r²SCAN", "before_relaxation": {"source": "a calculated one from the Alexandria database", "space_group": "P2_1/c", "cell": {"a": 5.944, "b": 6.069, "c": 10.337, "beta": 124.94}, "sites": [["Sr", "4e", 0.2606, 0.0424, 0.7495], ["Ce", "2a", 0, 0, 0], ["Zr", "2d", 0.5, 0, 0.5], ["O", "4e", 0.1635, 0.0338, 0.2579], ["O", "4e", 0.2627, 0.7, 0.0492], ["O", "4e", 0.354, 0.2136, 0.0519]]}}, "values": {"formation_energy_eV_per_atom": -3.498, "energy_above_hull_meV_per_atom": 23, "cohesive_energy_eV_per_atom": 6.53, "band_gap_eV": 2.68, "gap_is_direct": true, "least_direct_gap_eV": 2.68, "density_g_per_cm3": 5.6, "volume_Å3_per_atom": 14.91, "magnetic_order": "none", "dimensions_of_bonding": 3, "is_polar": false, "nearest_neighbours_Å": {"Zr–O": 2.11, "Ce–O": 2.25, "Sr–O": 2.5}, "neighbours": {"Sr": "8 O at 2.50 to 3.00 Å [2 more O at 3.47 to 3.52 Å]", "Ce": "6 O at 2.25 Å [CeO₆ octahedron]", "Zr": "6 O (4 at 2.11 and 2 at 2.12 Å) [ZrO₆ octahedron]", "O1": "1 Zr at 2.11 Å, 1 Ce at 2.25 Å and 2 Sr at 2.50 and 2.63 Å", "O2": "1 Zr at 2.11 Å, 1 Ce at 2.25 Å and 3 Sr (1 at 2.53, 1 at 2.81 and 1 at 3.00 Å)", "O3": "1 Zr at 2.12 Å, 1 Ce at 2.25 Å and 3 Sr (1 at 2.53, 1 at 2.80 and 1 at 3.00 Å)"}, "shortest_distances_of_other_pairs_Å": {"Sr–Ce": 3.46, "Sr–Zr": 3.46}, "lowest_mixture_of_other_formulas": [{"formula": "SrZrO3", "space_group": "Pnma", "share_of_atoms": 0.5, "formation_energy_eV_per_atom": -3.592, "structure_is_from": "the Materials Project"}, {"formula": "Sr2CeO4", "space_group": "Pbam", "share_of_atoms": 0.35, "formation_energy_eV_per_atom": -3.335, "structure_is_from": "the Materials Project"}, {"formula": "CeO2", "space_group": "Fm-3m", "share_of_atoms": 0.15, "formation_energy_eV_per_atom": -3.718, "structure_is_from": "the Materials Project"}], "energy_above_that_mixture_meV_per_atom": 23}, "notes_on_the_results": {"notes": ["Through its 8 O, Sr shares faces with 1 Ce and 1 Zr, edges with 4 Sr, 2 Ce and 2 Zr, and corners with 6 Sr, 1 Ce and 1 Zr. Through its 6 O, Ce shares faces with 2 Sr, edges with 4 Sr, and corners with 2 Sr and 6 Zr. Through its 6 O, Zr shares faces with 2 Sr, edges with 4 Sr, and corners with 2 Sr and 6 Ce.", "Another structure of this formula, one from the Materials Project in space group Pn-3, lies 35 meV per atom above the crystal.", "No moments survive from a start with parallel spins.", "The band gap is direct, at a point near k = (0.45, 0.01, −0.61). The valence bands are as high at a point near k = (0.13, 0.01, 0.25), to within 0.01 eV. The conduction bands are as low at the zone-boundary point k = (0.5, 0, 0), to within 0.01 eV. Here k is in the reciprocal axes of the conventional cell."]}, "run_times": {"relaxation_and_ground_state": ["The learned potential PET-MAD, first guess at the structure, which DFT may not use (20 atoms): 9 s on 4 vCPUs (AMD EPYC).", "r²SCAN single point (20 atoms, 36 k-points, spin-polarised): 35 s on 4 vCPUs (Intel Xeon).", "r²SCAN single point (20 atoms, 140 k-points): 17 s on 16 vCPUs (Intel Xeon).", "r²SCAN relaxation (20 atoms, 36 k-points, 5 steps): 14 s on 16 vCPUs (Intel Xeon).", "r²SCAN single point with band energies, 3 runs (20 atoms, 36 k-points): from 14 s (bands at 61 k-points) to 22 s (bands at 98 k-points) on 16 vCPUs (Intel Xeon), summing to 50 s.", "r²SCAN single point with band energies (20 atoms, 36 k-points, bands at 15 k-points): 29 s on 4 vCPUs (Intel Xeon).", "Together these used 26 vCPU-minutes."]}}